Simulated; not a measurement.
{"formula": "Ca2Pt3AuAl4", "space_group": "P-4m2", "property": "Bader charges", "method": {"name": "r²SCAN, with Bader's analysis of the density", "program": "our DFT code", "known_error": "In our tests on over 100 crystals, our DFT code's and VASP's mean charges of an element differed by 0.01 e in the median, and by about 0.3 e at most, in perchlorates, where our DFT code's match a calculation with all the electrons."}, "notes": ["Sites are numbered by element in the order of the structure's list, and are given only where an element's atoms differ by 0.05 e or more.", "A Bader charge is not an oxidation state: in a salt it's usually smaller, and in an alloy it also counts how the atoms share the space.", "Our own script averages the atoms' charges, and gives any maximum of the density on a bond between two like atoms of a non-metal or metalloid to those atoms.", "Electrons between the atoms, as in an electride, count as an atom's unless the density has a maximum there.", "The values leave out spin–orbit coupling."], "values": {"mean_charges_e": {"Ca": 1.45, "Pt": -2.85, "Au": -1.71, "Al": 1.83}, "charges_of_unlike_sites_e": {"Pt1": -2.04, "Pt2": -3.25}, "mean_basin_volumes_Å3": {"Ca": 13.7, "Pt": 34.9, "Au": 28.0, "Al": 7.7}}, "structure": {"cell": {"a": 4.333, "c": 10.166}, "sites": [["Ca", "2g", 0, 0.5, 0.2476], ["Pt", "1a", 0, 0, 0], ["Pt", "2g", 0, 0.5, 0.629], ["Au", "1b", 0.5, 0.5, 0], ["Al", "1c", 0.5, 0.5, 0.5], ["Al", "1d", 0, 0, 0.5], ["Al", "2g", 0, 0.5, 0.871]], "relaxed_in": "r²SCAN", "starting_structure": "a calculated one from the Alexandria database"}, "ground_state": {"method": "r²SCAN", "program": "our DFT code", "energy_above_hull_meV_per_atom": 41, "magnetic_order": "none"}, "run_times": {"this_property": ["Our DFT code, r²SCAN single point with Bader charges (10 atoms, 486 k-points): 37 s on 4 vCPUs (AMD EPYC)."]}}